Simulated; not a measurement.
{"formula": "Mg5ZrAg4", "space_group": "P4/mmm", "property": "magnetic ground state among collinear orders", "method": {"name": "r²SCAN", "program": "dft", "known_error": "On metals with no moment on V to Ni or in an f shell in our tests, it told rightly whether a magnet has a net moment or is an antiferromagnet in 4 of 7, gave moments to 7 of 18 that have no magnetic order, and made weak magnets' moments several times too large. Its competing phases and elements may have used any of our builds. Put on one zero, their energies agreed within 0.13 meV per atom in nine of ten, but about one magnetic run in fifty ended in another state."}, "notes": ["The moments are spins alone, and a site's is that within a sphere whose radius is about 0.4 of its atom's shortest bond.", "r²SCAN can give a metal moments that are too large, or that the real one lacks, and can choose the wrong order."], "caution": "Some of these results are doubtful; see the notes after them.", "values": {"magnetic_order": "antiferromagnetic", "kind_of_order_is_decided_in_this_method": false, "net_moment_μB_per_formula_unit": 0.0, "site_moments_μB": {"Zr": [0.55, -0.55]}, "list_of_orders": [{"order": "spins opposed in none of the Zr–Zr pairs at 3.23 Å and half at 18.13 Å", "energy_meV_per_magnetic_atom": -2.5}, {"order": "spins opposed in none of the Zr–Zr pairs at 3.23 Å and all at 18.13 Å", "energy_meV_per_magnetic_atom": -1.2}, {"order": "parallel spins", "energy_meV_per_magnetic_atom": 0}, {"order": "the ground state's order (spins opposed in 1/4 of the Zr–Zr pairs at 3.23 Å and none at 18.13 Å)", "energy_meV_per_magnetic_atom": 1.2}]}, "structure": {"cell": {"a": 3.212, "c": 18.378}, "sites": [["Mg", "1a", 0, 0, 0], ["Mg", "2g", 0, 0, 0.1886], ["Mg", "2g", 0, 0, 0.3776], ["Zr", "1d", 0.5, 0.5, 0.5], ["Ag", "2h", 0.5, 0.5, 0.0936], ["Ag", "2h", 0.5, 0.5, 0.2836]], "relaxed_in": "r²SCAN", "starting_structure": "a calculated one from the Alexandria database"}, "ground_state": {"method": "r²SCAN", "program": "dft", "energy_above_hull_meV_per_atom": 23}, "notes_on_the_results": {"notes": ["By their coarse meshes of k-points, the list's energies can be several meV off.", "The magnetic order is undecided, since the lowest states are too close to rank with confidence. One of them has a net moment of 0.9 μB per formula unit, and the values are for another. Spins are opposed in 1/4 of the Zr–Zr pairs at 3.21 Å and in half at 4.54 Å. The spins form (100) layers 3.2 Å apart, two up and two down.", "This is the lowest state found from ten collinear starts. The list's distances and energies, per Zr, are from rougher runs with fewer k-points, on the structure relaxed from parallel spins. With the two compared states relaxed and with the full k-points, this state lies 1.4 meV per Zr below parallel spins. The order that is lowest in the list ends 3.3 meV per Zr above this one. The list leaves out further states, from +19.3 up.", "In its magnetic order, a distortion strains the crystal by up to 0.3% and shifts atoms by up to 0.03 Å, which is averaged out in the structure that is given."]}}